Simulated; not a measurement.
{"formula": "Ti3GaC", "space_group": "C2/m", "property": "optical response and colour of a metal", "method": {"name": "r²SCAN", "program": "dft", "known_error": "In our tests on 21 metals, its reflectance near 633 nm missed the measured one by 4 percentage points in the median, but by 19 to 28 in copper, TiN and AuAl₂, and in an earlier test by 38 in VN."}, "notes": ["The spectrum is that of independent particles, without local fields or spin–orbit coupling. The free electrons' damping isn't calculated, but taken as 0.1 eV. The transitions between bands are smeared by 0.1 eV, and their lifetimes, which would smooth peaks and dips, are left out.", "A reflectance is a flat surface's at normal incidence, and the colour is that of its mirror reflection in daylight. They and ε are means over polarisations. The film is free-standing and has that mean ε, and the sunlight is AM1.5G. The sphere is far smaller than the wavelength, and a value for a range is a mean over photon energy.", "The lowest plasmon is taken as the first energy at which ε₁ rises through zero with an ε₂ under 2, or under 5 if that zero is sharp. The strongest peak of energy loss can lie far higher. Over 8 eV ε₁ often grazes zero, so the plasmon can be many eV wide, and another zero could have counted. Its energy hasn't been tested against measurement."], "caution": "The crystal's structure or ground state is in some doubt; see the notes after the results.", "values": {"unscreened_plasma_energy_of_free_electrons_eV": 3.19, "least_unscreened_plasma_energy_over_polarisations_eV": 1.8, "polarisation_of_plasmon_and_onset": "in the direction in which the crystal conducts best", "lowest_plasmon_eV": 16.93, "interband_onset_eV": null, "reflectance_percent": {"450 nm": 43, "550 nm": 46, "633 nm": 47, "650 nm": 47}, "permittivity_at_633_nm": {"ε1": 6.0, "ε2": 17}, "interband_ε2": {"0.5 eV": 49, "0.75 eV": 30, "1 eV": 23, "1.25 eV": 19, "1.5 eV": 18, "2 eV": 17, "3 eV": 13, "5 eV": 10}, "colour_CIELAB": {"L*": 74, "a*": 0, "b*": 3, "C*": 3}, "sunlight_absorbed_by_an_opaque_piece_percent": 49, "daylight_through_a_10_nm_film_percent": 27, "width_of_hyperbolic_range_eV": 0.0, "absorption_of_a_small_sphere_in_water_um2_per_um3": {"400 to 700 nm": 14, "700 to 1350 nm": 6.5}, "mean_interband_ε2_from_800_to_2500_nm": 26}, "structure": {"cell": {"a": 10.648, "b": 3.112, "c": 8.849, "beta": 104.41}, "sites": [["Ti", "4i", 0.1042, 0, 0.1673], ["Ti", "4i", 0.1864, 0, 0.612], ["Ti", "4i", 0.3513, 0, 0.0972], ["Ga", "4i", 0.464, 0, 0.6223], ["C", "4i", 0.269, 0, 0.8536]], "relaxed_in": "r²SCAN", "starting_structure": "a calculated one from the Alexandria database"}, "ground_state": {"method": "r²SCAN", "program": "dft", "energy_above_hull_meV_per_atom": 78, "magnetic_order": "none"}, "notes_on_the_results": {"notes": ["The free electrons' plasma energy is 3.19 eV (4.8 along b, 2.1 at 29° from c and 1.8 at 14° from a). The plasmon is given for light polarised in the direction in which the crystal conducts best. That polarisation's ε₁ first rises through zero at 1.43 eV, but with an ε₂ of 16 that is too damped to count as a plasmon. The lowest zero that is sharp, or has little loss, is the plasmon at 16.93 eV.", "For light polarised in the direction in which the crystal conducts best, the ε₂ of the transitions between bands is already over 1 at 0.3 eV, the lowest energy that is looked at, so no onset is given. A clear window, in which it stays under 1 just above the plasmon, is looked for only where the plasmon lies under 5 eV.", "At 633 nm, depending on the polarisation, the reflectance runs from 45 to 49%, a contrast of 4 points.", "The absorption of a small sphere of it in water has no strong, clear peak between 0.5 and 5 eV, but rises to 46 μm² per μm³ by 5 eV. The sphere's plasmon needs ε₁ near −3.5 and a small ε₂.", "From 0.3 eV, the lowest energy that is looked at, to 1.42 eV, ε₁ is negative for one polarisation and positive for another, and that is the widest of several such stretches. But to count as hyperbolic it has to be larger in size than ε₂ in both, and no such range is 0.05 eV wide. Within that stretch it comes nearest at 1.14 eV, where ε is −7.3 + 17i along b and 10 + 24i at 16° from a.", "The remaining notes are on the crystal's structure and ground state.", "The crystal lies 78 meV per atom above another structure of this formula, one from OQMD in space group Cmcm."]}, "run_times": {"this_property": ["r²SCAN single point with independent-particle optics (10 atoms, 480 k-points, 240-point k-mesh for the optics, 131 bands, k·p interpolation between the k-points): 2.0 min on 16 vCPUs (Intel Xeon)."]}}